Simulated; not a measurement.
{"formula": "RbUO3Cl", "space_group": "P2_1/m", "property": "elastic stiffness", "method": {"name": "r²SCAN, from the stresses under strains of about 1% with the atoms relaxed, at 0 K", "program": "dft", "known_error": "In our tests of r²SCAN on semiconductors and insulators without moments, the bulk modulus was typically 6% from the measured one (167 crystals), and the shear modulus 4%, mostly too high (57)."}, "notes": ["The constants are the independent ones, in Voigt's notation, with x along a and y in the plane of a and b.", "The first three moduli are a polycrystal's, as Hill's means of Reuss's and Voigt's bounds, and they give the sound speeds and the Debye temperature. The hydrostatic bulk modulus is a single crystal's, in the limit of zero pressure. The minimum conductivity is Cahill's estimate of what vibrations alone would carry in the same solid fully disordered, at high temperature, and isn't the crystal's.", "An elastically stable crystal can still have unstable vibrations.", "The values leave out spin–orbit coupling.", "The remaining notes are on the crystal's structure and ground state.", "Where empty 5f levels set the gap, that in r²SCAN can be far narrower than a hybrid functional's, and we haven't tested it against measurement.", "With spin–orbit coupling a gap in r²SCAN is usually too narrow, so it needn't be nearer the real one than the gap without."], "caution": "Some of these results are doubtful; see the notes after them.", "values": {"bulk_modulus_GPa": 26.5, "shear_modulus_GPa": 15.9, "young_modulus_GPa": 39.8, "poisson_ratio": 0.25, "elastically_stable": true, "elastic_constants_GPa": {"C11": 50.5, "C12": 21.7, "C13": 11.9, "C22": 109, "C23": 9.9, "C33": 28.5, "C44": 14.5, "C55": 7.7, "C66": 21.6, "C15": -1.4, "C25": 3.9, "C35": 1.5, "C46": 2.4}, "density_g_per_cm3": 5.3, "hydrostatic_bulk_modulus_GPa": 22.4, "bulk_modulus_bounds_GPa": [22.4, 30.6], "shear_modulus_bounds_GPa": [13.4, 18.4], "universal_anisotropy_index": 2.2, "bulk_over_shear_modulus": 1.66, "young_moduli_along_x_y_z_GPa": [41.7, 96.5, 25.1], "linear_compressibilities_along_x_y_z_per_TPa": [10.8, 4.59, 29.3], "longitudinal_sound_speed_km_per_s": 3.0, "transverse_sound_speed_km_per_s": 1.73, "mean_sound_speed_km_per_s": 1.92, "debye_temperature_K": 207, "minimum_lattice_thermal_conductivity_W_per_m_K": 0.47}, "structure": {"cell": {"a": 7.4, "b": 4.121, "c": 8.642, "beta": 104.7}, "sites": [["Rb", "2e", 0.1429, 0.25, 0.249], ["U", "2e", 0.3813, 0.25, 0.8252], ["O", "2e", 0.1594, 0.25, 0.8821], ["O", "2e", 0.5517, 0.25, 0.0845], ["O", "2e", 0.5918, 0.25, 0.7542], ["Cl", "2e", 0.78, 0.25, 0.4196]], "relaxed_in": "r²SCAN", "starting_structure": "a measured one from the Crystallography Open Database"}, "ground_state": {"method": "r²SCAN", "program": "dft", "energy_above_hull_meV_per_atom": 0, "magnetic_order": "none"}, "notes_on_the_results": {"notes": ["The crystal is so anisotropic that its polycrystal's moduli are only a rough guide."]}, "run_times": {"this_property": ["r²SCAN relaxation in a fixed cell for the elastic constants, 9 runs (12 atoms, 72 k-points): from 23 s (4 steps) to 54 s (6 steps) on 16 vCPUs (AMD EPYC), summing to 5.7 min."]}}